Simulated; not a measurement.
{"material": "amorphous DyGaO₃ on GaN", "family": "amorphous insulators on GaN and silicon carbide", "design": {"channel": "GaN", "host": "Dy", "guest": "Ga", "share": 0.5, "nitrogen": 0}, "what": "one cell of amorphous DyGaO₃", "formula": "Dy22Ga22O66", "method": "Quenched from the melt with the learned potential PET-MAD, which also gave the vibrations, and relaxed with its cell in r²SCAN (our DFT code). The gap with vibrations is from one snapshot, so its difference from the gap at rest is noisy. A gap is at Γ. It passes over one filled level for every 20 anions, and up to as many empty ones that are spread over fewer than ten atoms. The optical permittivity is from r²SCAN in VASP.", "check_against_measurements": {"summary": "Barriers for holes were compared with 18 photoemission values from three groups, mostly of simple oxides on GaN. A change of insulator within one group's values was 0.63 eV off, against 1.03 eV for predicting no change, but among the metal oxides alone it was hardly better than predicting no change. Barriers for electrons failed the same check (1.6 eV off, no better than no change), and oxynitrides, the interface's own dipole and the other properties are unchecked.", "properties": {"barrier for holes": {"bar": "missed, with an error in a change of 0.63 eV, where 0.5 was allowed and predicting no change gives 1.03", "least_change_taken_as_resolved": "0.65 eV"}}, "failed": {"barrier for electrons": "an error in a change of 1.63 eV, against a bar of 0.50 and 1.60 for predicting no change"}}, "known_limit": "Against 12 measured cases on GaN and SiC, ten of this method's conduction edges were within about 0.8 eV, as often high as low. MgO's was about 3 eV too low, and that of an oxide of Al and Ti 1.5 eV too high. So a change in the barrier for electrons between insulators was no better than predicting none. Where our DFT code holds a lanthanide's 4f shell in the core, it uses pslibrary's PAW files with an added f projector. That projector was set by agreement with VASP, so a repeat in VASP isn't wholly independent.", "caveats": ["The learned potential treated Dy as Y. DFT has Dy with its 4f shell in the core, so the edges leave out any 4f levels.", "By our own rule, a cell is partly crystallised if its cations' strongest Bragg peak is over half a perfect crystal's. Glassy ones have 0.15 to 0.4 of it, and some lie between.", "The hybrid's gaps of these glasses can miss those of real films by about 2 eV either way. Silica's is 9.9 eV against a measured 8.9 (Afanas'ev and Stesmans, 2000), and MgO's barriers on GaN are 2.3 eV for holes and 0.1 for electrons, against a measured 1.2 and 2.8 (Supardan and colleagues, 2019)."], "quench_ps": 13.8, "partly_crystallised": false, "density_g_cm3": 6.884, "optical_permittivity_zz": 3.64, "gap_ev": {"r2scan": 3.546, "hse06": 4.608, "dielectric_dependent_pbe0": 5.581, "dielectric_dependent_pbe0_with_vibrations": 5.369}, "cations": {"Dy": {"anions_around": 6.5, "median_bond_angstrom": 2.303}, "Ga": {"anions_around": 4.455, "median_bond_angstrom": 1.888}}, "largest_force_left_ev_angstrom": 0.026, "structure_from_learned_potential": {"lattice_angstrom": [[11.468, 0.0, 0.0], [0.0, 11.468, 0.0], [0.0, 0.0, 11.468]], "sites_fractional": [["Dy", 0.365, 0.4413, 0.0219], ["O", 0.7979, 0.8374, 0.4116], ["O", 0.2797, 0.0856, 0.5228], ["Ga", 0.3755, 0.8255, 0.688], ["O", 0.0814, 0.6724, 0.153], ["Ga", 0.986, 0.8336, 0.0768], ["O", 0.0336, 0.9819, 0.8006], ["O", 0.2093, 0.4089, 0.1381], ["Ga", 0.0909, 0.5125, 0.1209], ["O", 0.5553, 0.7447, 0.0138], ["O", 0.0515, 0.7228, 0.4386], ["O", 0.3881, 0.6595, 0.6539], ["O", 0.6962, 0.3371, 0.4821], ["Ga", 0.9409, 0.8414, 0.4838], ["O", 0.1198, 0.9214, 0.1079], ["Dy", 0.6884, 0.5433, 0.4891], ["Ga", 0.1864, 0.8132, 0.4643], ["Ga", 0.0484, 0.6176, 0.9084], ["Ga", 0.563, 0.086, 0.3922], ["O", 0.8679, 0.9085, 0.9936], ["Ga", 0.4591, 0.7822, 0.4231], ["O", 0.7758, 0.3532, 0.1821], ["O", 0.5896, 0.7207, 0.4883], ["Ga", 0.6304, 0.3508, 0.9019], ["O", 0.043, 0.9622, 0.4751], ["Dy", 0.5138, 0.8982, 0.1312], ["O", 0.4712, 0.7523, 0.2603], ["Dy", 0.9024, 0.3094, 0.0467], ["O", 0.3414, 0.6255, 0.102], ["Ga", 0.2514, 0.2436, 0.5634], ["O", 0.2527, 0.095, 0.971], ["O", 0.8761, 0.0765, 0.2912], ["Ga", 0.6823, 0.6469, 0.0029], ["Dy", 0.2442, 0.7698, 0.1936], ["Ga", 0.7482, 0.0053, 0.0413], ["O", 0.9735, 0.6351, 0.7686], ["Dy", 0.3847, 0.1839, 0.8538], ["Dy", 0.5374, 0.5356, 0.728], ["O", 0.8684, 0.5721, 0.4459], ["O", 0.7909, 0.3333, 0.8909], ["O", 0.4955, 0.4701, 0.5463], ["O", 0.2178, 0.909, 0.3331], ["Dy", 0.1318, 0.0117, 0.6406], ["O", 0.8009, 0.6856, 0.9058], ["O", 0.983, 0.4947, 0.9935], ["Ga", 0.1528, 0.2147, 0.0082], ["Dy", 0.4994, 0.3501, 0.3948], ["O", 0.7565, 0.9632, 0.7675], ["O", 0.0034, 0.4669, 0.2477], ["O", 0.3035, 0.7683, 0.8385], ["Dy", 0.6574, 0.2152, 0.6251], ["Dy", 0.1315, 0.3261, 0.3016], ["O", 0.3173, 0.0025, 0.7414], ["Dy", 0.822, 0.5122, 0.8095], ["O", 0.6029, 0.2091, 0.3021], ["O", 0.9313, 0.8387, 0.2283], ["Dy", 0.8954, 0.821, 0.8147], ["O", 0.3068, 0.7136, 0.414], ["O", 0.4348, 0.9025, 0.5391], ["O", 0.3765, 0.493, 0.3216], ["O", 0.0313, 0.2439, 0.8966], ["Ga", 0.6784, 0.4767, 0.1831], ["Dy", 0.9173, 0.6386, 0.2783], ["O", 0.2544, 0.3148, 0.9266], ["O", 0.3439, 0.853, 0.0497], ["O", 0.6694, 0.0329, 0.4979], ["Ga", 0.8086, 0.9327, 0.2861], ["O", 0.6906, 0.9496, 0.1833], ["Ga", 0.9572, 0.2813, 0.5805], ["Dy", 0.1416, 0.3674, 0.7758], ["O", 0.7595, 0.6125, 0.146], ["O", 0.496, 0.296, 0.9653], ["O", 0.2098, 0.833, 0.6202], ["O", 0.0542, 0.774, 0.9389], ["O", 0.4518, 0.9994, 0.3102], ["Dy", 0.6854, 0.8594, 0.5826], ["O", 0.5385, 0.8411, 0.7377], ["Dy", 0.8945, 0.1197, 0.8292], ["Dy", 0.0617, 0.0339, 0.2571], ["O", 0.0553, 0.2105, 0.1394], ["Dy", 0.7937, 0.2469, 0.339], ["O", 0.9725, 0.2835, 0.4222], ["Dy", 0.9979, 0.5928, 0.5876], ["O", 0.1016, 0.2149, 0.6319], ["O", 0.7134, 0.578, 0.673], ["O", 0.211, 0.148, 0.2996], ["O", 0.5328, 0.0933, 0.7354], ["Ga", 0.6015, 0.9644, 0.817], ["O", 0.1843, 0.5405, 0.8819], ["O", 0.8789, 0.7954, 0.6221], ["Ga", 0.4025, 0.7081, 0.9684], ["O", 0.848, 0.1899, 0.656], ["O", 0.6052, 0.5054, 0.322], ["O", 0.5977, 0.9942, 0.9738], ["O", 0.2622, 0.3517, 0.4514], ["Ga", 0.3067, 0.0422, 0.3653], ["O", 0.4079, 0.5668, 0.8727], ["O", 0.3108, 0.2821, 0.7053], ["Dy", 0.202, 0.9213, 0.9235], ["O", 0.5915, 0.3469, 0.7447], ["O", 0.9628, 0.4176, 0.6701], ["Dy", 0.3243, 0.5396, 0.5039], ["O", 0.4832, 0.176, 0.5129], ["O", 0.6465, 0.5165, 0.9058], ["O", 0.535, 0.4983, 0.1115], ["Ga", 0.4632, 0.5879, 0.2288], ["O", 0.1854, 0.5336, 0.6469], ["Ga", 0.2766, 0.6151, 0.7693], ["Ga", 0.4225, 0.0522, 0.6137], ["O", 0.8187, 0.14, 0.0068]]}, "structure_after_r2scan": {"lattice_angstrom": [[11.283, 0.207, -0.211], [0.207, 11.301, -0.087], [-0.211, -0.087, 11.671]], "sites_fractional": [["Dy", 0.3668, 0.4413, 0.0082], ["O", 0.7957, 0.8332, 0.4048], ["O", 0.2753, 0.0843, 0.5255], ["Ga", 0.3759, 0.8286, 0.6915], ["O", 0.08, 0.6742, 0.1539], ["Ga", 0.9888, 0.8245, 0.0811], ["O", 0.0346, 0.9832, 0.8042], ["O", 0.2038, 0.3889, 0.1208], ["Ga", 0.091, 0.5121, 0.1198], ["O", 0.555, 0.7416, 0.0154], ["O", 0.0479, 0.7195, 0.4437], ["O", 0.3862, 0.6605, 0.6555], ["O", 0.6924, 0.3331, 0.4819], ["Ga", 0.9334, 0.8439, 0.4911], ["O", 0.1188, 0.9223, 0.1082], ["Dy", 0.6843, 0.5415, 0.4869], ["Ga", 0.1763, 0.8228, 0.4637], ["Ga", 0.0524, 0.6151, 0.9081], ["Ga", 0.5646, 0.0799, 0.3983], ["O", 0.865, 0.9006, 0.9989], ["Ga", 0.4552, 0.7986, 0.4117], ["O", 0.7753, 0.3509, 0.182], ["O", 0.5865, 0.7218, 0.4756], ["Ga", 0.6362, 0.3481, 0.893], ["O", 0.0423, 0.9569, 0.4875], ["Dy", 0.5151, 0.8935, 0.129], ["O", 0.4616, 0.7485, 0.2523], ["Dy", 0.9022, 0.3109, 0.0483], ["O", 0.3302, 0.6217, 0.0944], ["Ga", 0.2542, 0.2473, 0.5647], ["O", 0.2586, 0.0977, 0.9849], ["O", 0.8758, 0.078, 0.2967], ["Ga", 0.6899, 0.6468, 0.0009], ["Dy", 0.2455, 0.7739, 0.1944], ["Ga", 0.7463, 0.0073, 0.0403], ["O", 0.9741, 0.6343, 0.7698], ["Dy", 0.3885, 0.1718, 0.8605], ["Dy", 0.54, 0.54, 0.7247], ["O", 0.8646, 0.5674, 0.4429], ["O", 0.7997, 0.3238, 0.8818], ["O", 0.493, 0.4755, 0.5418], ["O", 0.2078, 0.9164, 0.3335], ["Dy", 0.1313, 0.0158, 0.6488], ["O", 0.8032, 0.685, 0.9042], ["O", 0.984, 0.4963, 0.9908], ["Ga", 0.1627, 0.231, 0.0197], ["Dy", 0.4906, 0.3486, 0.396], ["O", 0.7605, 0.9733, 0.7767], ["O", 0.0088, 0.4731, 0.2459], ["O", 0.3002, 0.771, 0.8385], ["Dy", 0.6609, 0.2101, 0.622], ["Dy", 0.1344, 0.3292, 0.3043], ["O", 0.3212, 0.002, 0.745], ["Dy", 0.8258, 0.5094, 0.8052], ["O", 0.5967, 0.1993, 0.3048], ["O", 0.9376, 0.8415, 0.2306], ["Dy", 0.8963, 0.8233, 0.8185], ["O", 0.3053, 0.7251, 0.4106], ["O", 0.4448, 0.9027, 0.5499], ["O", 0.3618, 0.4926, 0.3175], ["O", 0.037, 0.2478, 0.9033], ["Ga", 0.6756, 0.4792, 0.1838], ["Dy", 0.9164, 0.645, 0.2856], ["O", 0.262, 0.3101, 0.9175], ["O", 0.3412, 0.8519, 0.0516], ["O", 0.6724, 0.0269, 0.5067], ["Ga", 0.8106, 0.9333, 0.2857], ["O", 0.691, 0.954, 0.1798], ["Ga", 0.9556, 0.2821, 0.5755], ["Dy", 0.1439, 0.3637, 0.7746], ["O", 0.7602, 0.6118, 0.1481], ["O", 0.5052, 0.2948, 0.9552], ["O", 0.2142, 0.8372, 0.6176], ["O", 0.0588, 0.7724, 0.9419], ["O", 0.4538, 0.9757, 0.3291], ["Dy", 0.6756, 0.8503, 0.5839], ["O", 0.5456, 0.8342, 0.743], ["Dy", 0.8939, 0.1296, 0.8313], ["Dy", 0.0612, 0.0423, 0.2468], ["O", 0.0526, 0.2111, 0.1426], ["Dy", 0.7902, 0.2491, 0.3371], ["O", 0.975, 0.2864, 0.4198], ["Dy", 0.9913, 0.5955, 0.5899], ["O", 0.1047, 0.2198, 0.6308], ["O", 0.7139, 0.5854, 0.6693], ["O", 0.2205, 0.1518, 0.2958], ["O", 0.5362, 0.0953, 0.7335], ["Ga", 0.6045, 0.964, 0.818], ["O", 0.1908, 0.5362, 0.878], ["O", 0.8742, 0.7924, 0.6235], ["Ga", 0.3985, 0.7066, 0.9694], ["O", 0.8552, 0.1867, 0.6511], ["O", 0.598, 0.4994, 0.3192], ["O", 0.5904, 0.9957, 0.9721], ["O", 0.2645, 0.3554, 0.4551], ["Ga", 0.3058, 0.0408, 0.3729], ["O", 0.413, 0.5665, 0.8693], ["O", 0.3167, 0.2736, 0.7075], ["Dy", 0.1966, 0.9263, 0.93], ["O", 0.6026, 0.3523, 0.7364], ["O", 0.9575, 0.4191, 0.6678], ["Dy", 0.3182, 0.5511, 0.5015], ["O", 0.4794, 0.1753, 0.5105], ["O", 0.6544, 0.5143, 0.9053], ["O", 0.53, 0.4957, 0.1097], ["Ga", 0.4534, 0.5812, 0.2272], ["O", 0.1845, 0.5348, 0.6456], ["Ga", 0.2754, 0.6169, 0.767], ["Ga", 0.4226, 0.0551, 0.6165], ["O", 0.8204, 0.1399, 0.0088]]}, "run_times": ["r²SCAN and HSE06 on the channel's crystal in our DFT code (4 atoms): 11 s on 16 vCPUs (Intel Xeon).", "melt, quench and vibrations of the glass with PET-MAD, 6 runs (110 atoms): 1,610 to 2,680 s each on 4 vCPUs (AMD EPYC).", "r²SCAN relaxation of the glass in our DFT code, 6 runs (110 atoms): 219 to 532 s each on 16 vCPUs (Intel Xeon).", "levels of the glass in our DFT code, once with HSE06 and twice with dielectric-dependent PBE0, 6 runs (110 atoms): 431 to 652 s each on 16 vCPUs (Intel Xeon).", "melt and quench of the insulator on the channel with PET-MAD, 10 runs (292 atoms): 1,109 to 2,661 s each on 16 vCPUs (AMD EPYC).", "r²SCAN relaxation of the stack in our DFT code, 10 runs (382 atoms): 568 to 972 s each on 16 vCPUs (Intel Xeon)."]}